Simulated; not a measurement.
{"formula": "Ca3MnN3", "space_group": "Cmcm", "property": "phonon spectrum", "method": {"name": "harmonic phonons by finite displacements in r²SCAN", "program": "The DFT code for the forces and phonopy 4.13 for the interpolation, with our own scripts for the force constants and sums", "known_error": "In our tests of r²SCAN on magnetic insulators, mostly with a U, the highest optical frequency at Γ, without any longitudinal shift, was typically 1% from the measured one and at worst 35% (17 crystals), and the entropy, which lacks the spins' part, up to 22% too low (4)."}, "notes": ["The force constants are from frozen waves at 6 distinct wavevectors, on a superlattice that is at least 10 Å across.", "The LO–TO splitting is from Born charges and ε∞ found by perturbation theory with PBEsol+U, on the crystal as relaxed in PBEsol+U, with a U of 3.9 eV on Mn, so the longitudinal modes and the highest frequency are less sure than the rest.", "The optical frequencies at Γ are without the shift of the longitudinal modes.", "The sums over the modes are given whether or not the crystal survives to each temperature, and leave out anharmonicity, thermal expansion and the spins' part.", "An instability between the calculated wavevectors could be missed, as could a weak one to a uniform strain.", "The Debye temperature is that of a Debye spectrum with the same mean frequency, and can lie far from the usual one, which rests on the sound waves.", "The dispersion's lines are in the reciprocal axes of the conventional cell, and run from Γ up to the wave that doubles the primitive cell. A point with * is interpolated, which is least sure for the lowest branches, and can make a real mode imaginary. At ζ = 0 the longitudinal modes have their shift for that direction.", "Wavevectors q are in the reciprocal axes of the conventional cell. After ≡ comes the shortest equivalent one.", "The remaining notes are on the crystal's structure and ground state.", "r²SCAN can choose the wrong magnetic order, or give one to a crystal that really has none."], "caution": "The crystal's structure or ground state is in some doubt; see the notes after the results.", "structure": {"cell": {"a": 8.338, "b": 10.185, "c": 5.011}, "sites": [["Ca", "4c", 0, 0.1078, 0.25], ["Ca", "8g", 0.2124, 0.384, 0.25], ["Mn", "4c", 0, 0.6995, 0.25], ["N", "4c", 0, 0.8745, 0.25], ["N", "8g", 0.1921, 0.6255, 0.25]], "relaxed_in": "r²SCAN", "starting_structure": "a calculated one from the Materials Project"}, "values": {"has_imaginary_modes": false, "highest_frequency_cm-1": 795, "optical_frequencies_at_gamma_cm-1": [80, 138, 166, 166, 170, 173, 187, 189, 190, 201, 205, 210, 211, 215, 217, 220, 242, 281, 283, 290, 307, 316, 318, 320, 323, 326, 330, 342, 344, 368, 388, 458, 486, 686, 687, 699, 714, 748, 755], "highest_longitudinal_frequency_at_gamma_cm-1": 788, "frequencies_at_zone_boundary_cm-1": {"q = (1, 0, 0) ≡ (0, 1, 0)": [71, 110, 127, 128, 132, 146, 146, 164, 167, 194, 204, 209, 217, 219, 219, 229, 232, 235, 236, 250, 260, 266, 267, 273, 285, 316, 316, 330, 335, 337, 347, 355, 413, 432, 436, 451, 678, 701, 733, 739, 743, 787], "q = (1/2, 1/2, 0)": [85, 86, 97, 111, 142, 160, 169, 170, 175, 180, 186, 193, 198, 203, 208, 221, 224, 242, 243, 267, 275, 280, 288, 295, 307, 318, 320, 322, 329, 331, 354, 355, 367, 386, 469, 480, 686, 692, 720, 739, 750, 792], "q = (0, 0, 1/2)": [110, 110, 117, 117, 121, 121, 165, 165, 200, 200, 206, 206, 216, 216, 224, 224, 229, 229, 252, 252, 262, 262, 304, 304, 309, 309, 339, 339, 352, 352, 368, 368, 408, 408, 484, 484, 693, 693, 694, 694, 745, 745], "q = (1/2, 1/2, 1/2)": [126, 126, 144, 144, 147, 147, 173, 173, 191, 191, 198, 198, 210, 210, 220, 220, 228, 228, 251, 251, 279, 279, 288, 288, 313, 313, 338, 338, 363, 363, 379, 379, 386, 386, 472, 472, 688, 688, 732, 732, 738, 738], "q = (1, 0, 1/2)": [129, 129, 160, 160, 166, 166, 188, 188, 195, 195, 198, 198, 213, 213, 216, 216, 230, 230, 236, 236, 256, 256, 297, 297, 305, 305, 351, 351, 355, 355, 362, 362, 414, 414, 447, 447, 704, 704, 724, 724, 746, 746]}, "dispersion_cm-1": {"(ζ, 0, 0)": {"ζ = 0": [0, 0, 0, 80, 154, 166, 167, 170, 173, 187, 189, 190, 201, 205, 210, 215, 217, 220, 242, 266, 281, 290, 292, 307, 318, 320, 323, 326, 330, 334, 342, 344, 368, 388, 458, 514, 686, 687, 699, 748, 755, 788], "ζ = 1/2*": [69, 76, 115, 122, 141, 148, 154, 165, 177, 190, 194, 197, 200, 202, 211, 223, 231, 234, 245, 261, 271, 276, 281, 288, 307, 318, 318, 323, 331, 332, 349, 359, 374, 396, 467, 484, 682, 700, 713, 743, 746, 795], "ζ = 1": [71, 110, 127, 128, 132, 146, 146, 164, 167, 194, 204, 209, 217, 219, 219, 229, 232, 235, 236, 250, 260, 266, 267, 273, 285, 316, 316, 330, 335, 337, 347, 355, 413, 432, 436, 451, 678, 701, 733, 739, 743, 787]}, "(0, ζ, 0)": {"ζ = 0": [0, 0, 0, 80, 138, 166, 167, 170, 173, 187, 189, 190, 201, 206, 210, 211, 215, 220, 242, 267, 281, 283, 307, 317, 318, 320, 323, 326, 329, 330, 342, 348, 368, 388, 458, 486, 686, 699, 714, 745, 755, 774], "ζ = 1/2*": [58, 64, 98, 114, 148, 153, 153, 163, 174, 177, 189, 195, 209, 209, 218, 219, 227, 228, 242, 255, 268, 276, 295, 302, 305, 317, 319, 324, 328, 334, 344, 362, 383, 411, 445, 471, 683, 698, 725, 742, 747, 782], "ζ = 1": [71, 110, 127, 128, 132, 146, 146, 164, 167, 194, 204, 209, 217, 219, 219, 229, 232, 235, 236, 250, 260, 266, 267, 273, 285, 316, 316, 330, 335, 337, 347, 355, 413, 432, 436, 451, 678, 701, 733, 739, 743, 787]}, "(0, 0, ζ)": {"ζ = 0": [0, 0, 0, 80, 138, 166, 167, 170, 173, 187, 189, 190, 205, 210, 211, 215, 217, 220, 242, 243, 281, 283, 290, 307, 317, 318, 322, 323, 326, 330, 344, 368, 388, 407, 458, 486, 686, 687, 699, 714, 748, 755], "ζ = 1/4*": [57, 63, 92, 124, 134, 153, 153, 171, 174, 193, 195, 200, 212, 215, 216, 218, 221, 241, 242, 255, 259, 277, 300, 304, 311, 313, 329, 331, 339, 346, 351, 381, 384, 411, 469, 487, 687, 688, 697, 707, 746, 751], "ζ = 1/2": [110, 110, 117, 117, 121, 121, 165, 165, 200, 200, 206, 206, 216, 216, 224, 224, 229, 229, 252, 252, 262, 262, 304, 304, 309, 309, 339, 339, 352, 352, 368, 368, 408, 408, 484, 484, 693, 693, 694, 694, 745, 745]}}, "density_of_states": {"bin_width_cm-1": 40, "percent_of_modes": [0, 1, 4, 8, 14, 15, 10, 10, 11, 7, 2, 4, 1, 0, 0, 0, 0, 7, 6, 1]}, "mean_frequency_cm-1": 322, "mean_frequency_by_element_cm-1": {"Ca": 214, "Mn": 305, "N": 437}, "debye_temperature_of_the_mean_frequency_K": 619, "widest_gap_cm-1": 164, "branch_groups": [{"branches": 36, "range_cm-1": [0, 514], "kinetic_energy_percent": {"Ca": 50, "N": 37, "Mn": 13}}, {"branches": 6, "range_cm-1": [678, 795], "kinetic_energy_percent": {"N": 80, "Mn": 19}}], "zero_point_energy_meV_per_atom": 60.0, "vibrational_free_energy_meV_per_atom": {"50 K": 60, "100 K": 59, "200 K": 49, "298 K": 32, "600 K": -58, "1000 K": -235}, "vibrational_entropy_J_per_K_mol_atoms": {"50 K": 0.8, "100 K": 4.4, "200 K": 13.2, "298 K": 20.6, "600 K": 36.0, "1000 K": 48.2}, "isochoric_heat_capacity_J_per_K_mol_atoms": {"50 K": 2.3, "100 K": 8.7, "200 K": 16.6, "298 K": 20.0, "600 K": 23.4, "1000 K": 24.4}, "isochoric_specific_heat_at_298_K_J_per_g_K": 0.646, "mean_on_site_force_constant_N_per_m": {"Ca": 120, "Mn": 442, "N": 188}, "rms_displacement_along_one_axis_at_298_K_Å": {"Ca": 0.081, "Mn": 0.066, "N": 0.084}, "rms_displacement_along_one_axis_at_0_K_Å": {"Ca": 0.047, "Mn": 0.038, "N": 0.059}, "rms_displacement_by_axis_at_298_K_Å": {"Ca": {"a": 0.082, "b": 0.083, "c": 0.077}, "Mn": {"a": 0.067, "b": 0.062, "c": 0.069}, "N": {"a": 0.083, "b": 0.084, "c": 0.086}}}, "ground_state": {"method": "r²SCAN", "program": "dft", "energy_above_hull_meV_per_atom": 0, "magnetic_order": "antiferromagnetic"}, "notes_on_the_results": {"notes": ["The zone's boundary is listed only where a wave doubles the cell. The softest mode there has 44% of its kinetic energy on Ca, 29% on Mn and 27% on N, and moves the atoms mostly along a. N moves furthest.", "The forces are those of its calculated antiferromagnetic order at 0 K.", "The remaining notes are on the crystal's structure and ground state.", "Without a U, the gap in r²SCAN of a compound with moments on an open d shell can be several times too narrow."]}, "run_times": {"this_property": ["r²SCAN single point, 59 runs (spin-polarised): from 27 s (14 atoms, 256 k-points) to 2.5 min (28 atoms, 128 k-points) on 16 vCPUs (AMD EPYC), summing to 86 min.", "PBEsol+U single point, 5 runs (14 atoms, spin-polarised): from 10 s (24 k-points, light settings) to 38 s (192 k-points) on 4 vCPUs (AMD EPYC), summing to 1.8 min.", "PBEsol+U relaxation (14 atoms, 90 k-points, spin-polarised, 5 steps): 15 s on 16 vCPUs (AMD EPYC).", "PBEsol+U search for the lowest filling of the orbitals (14 atoms, 3×3×3 k-mesh, spin-polarised, light settings): 10 s on 4 vCPUs (AMD EPYC).", "PBEsol+U single point with band energies (14 atoms, 192 k-points, bands at 122 k-points, spin-polarised): 30 s on 16 vCPUs (AMD EPYC).", "PBEsol+U single point with band energies (14 atoms, 192 k-points, bands at 22 k-points, spin-polarised): 43 s on 4 vCPUs (AMD EPYC).", "PBEsol+U DFPT permittivity and Born charges with their ground state (14 atoms, 192 k-points, 768-point k-mesh for the field's response in a reduced basis, 1,280-point k-mesh for the sum of the electric susceptibility, spin-polarised): 6.3 min on 16 vCPUs (AMD EPYC).", "phonopy, phonon spectrum and thermal properties from given force constants (14 atoms): 4 s on 4 vCPUs (Intel Xeon).", "phonopy, phonon density of states from given force constants (14 atoms): 4 s on 4 vCPUs (Intel Xeon).", "phonopy, phonon dispersion from given force constants (14 atoms): 3 s on 4 vCPUs (Intel Xeon).", "Together these used 25 vCPU-hours."]}}